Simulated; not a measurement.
{"formula": "CaSiO3", "space_group": "P2_1/c", "property": "relaxed structure and formation energy", "method": {"name": "r²SCAN", "program": "dft", "known_error": "On oxides and halides in our tests, it missed measured formation enthalpies by 0.07 eV per atom and volumes by 1% on average. Its competing phases and elements may have used any of our builds. Put on one zero, their energies agreed within 0.13 meV per atom in nine of ten, but about one magnetic run in fifty ended in another state."}, "notes": ["A learned potential took the relaxation's first steps, and DFT finished it. No distortion of lower symmetry was looked for, except any that an order of spins or orbitals brings, so the crystal may be unstable against one.", "The hull is built from a list of measured and predicted phases of these elements, in the same method. Most of those were relaxed by a learned potential and then loosely by DFT, which in a few left the potential's cell as it was.", "A label such as Ca1 counts that element's sites, in the structure's order.", "A crystal with this formula and space group has been made, but this one began from another, predicted structure, and needn't have the same arrangement of atoms.", "The formation energy is relative to fcc Ca, diamond Si and O₂ molecules.", "The gap in r²SCAN is typically 20 to 30% too narrow, by our tests."], "values": {"formation_energy_eV_per_atom": -3.247, "energy_above_hull_meV_per_atom": 30, "cohesive_energy_eV_per_atom": 6.3, "band_gap_eV": 5.71, "gap_is_direct": false, "least_direct_gap_eV": 5.72, "density_g_per_cm3": 3.15, "volume_Å3_per_atom": 12.27, "magnetic_order": "none", "dimensions_of_bonding": 3, "is_polar": false, "nearest_neighbours_Å": {"Si–O": 1.59, "Ca–O": 2.26}, "neighbours": {"Ca1": "7 O at 2.32 to 2.59 Å [1 more O at 3.04 Å]", "Ca2": "7 O at 2.26 to 2.79 Å [1 more O at 3.19 Å]", "Si1 and Si2": "4 O at 1.59 to 1.68 Å [SiO₄ tetrahedron, angles 103 to 120°]", "O1, O2 and O5": "1 Si at 1.60 to 1.61 Å and 3 Ca at 2.32 to 2.73 Å", "O3": "2 Si at 1.67 and 1.68 Å (136° apart) and 2 Ca at 2.52 and 2.79 Å", "O4": "2 Si at 1.65 and 1.66 Å (134° apart) and 1 Ca at 2.47 Å", "O6": "1 Si at 1.59 Å and 2 Ca at 2.26 and 2.41 Å"}, "shortest_distances_of_other_pairs_Å": {"Si–Si": 3.04, "Ca–Si": 3.1, "Ca–Ca": 3.53}, "lowest_mixture_of_other_formulas": [{"formula": "Ca3Si2O7", "space_group": "Ima2", "share_of_atoms": 0.8, "formation_energy_eV_per_atom": -3.306, "structure_is_from": "the Materials Project"}, {"formula": "SiO2", "space_group": "P3_221", "share_of_atoms": 0.2, "formation_energy_eV_per_atom": -3.021, "structure_is_from": "the Materials Project"}], "energy_above_that_mixture_meV_per_atom": 2}, "measured": ["Measured on CaSiO3 (phase not stated): density 2.915 g/cm³ (293 K).", "Measured on CaSiO3 (wollastonite, P-1): density 2.883 g/cm³.", "Measured on CaSiO3 (phase not stated): density 2905 kg/m³.", "Measured on CaSiO3 (wollastonite-I): formation enthalpy -1632 kJ/mol (298 K).", "Measured on CaSiO3 (pseudo-wollastonite): formation enthalpy -377.4 kcal/mol.", "Measured on CaSiO3 (amorphous): formation enthalpy -382.65 kcal/mol, or -3.3187 eV/atom.", "Measured on CaSiO3 (P-1): volume 13.26 Å³/atom (diffraction).", "Measured on CaSiO3 (P-1): volume 12.56 Å³/atom (diffraction)."], "structure": {"cell": {"a": 7.144, "b": 5.92, "c": 12.83, "beta": 115.28}, "sites": [["Ca", "4e", 0.2153, 0.1063, 0.1257], ["Ca", "4e", 0.2573, 0.5756, 0.35], ["Si", "4e", 0.1501, 0.0896, 0.4071], ["Si", "4e", 0.4451, 0.6539, 0.1241], ["O", "4e", 0.0095, 0.6263, 0.8502], ["O", "4e", 0.0448, 0.1694, 0.9044], ["O", "4e", 0.3028, 0.1096, 0.3382], ["O", "4e", 0.3142, 0.0607, 0.5448], ["O", "4e", 0.3888, 0.6207, 0.5484], ["O", "4e", 0.4282, 0.6721, 0.2433]], "relaxed_in": "r²SCAN", "before_relaxation": {"source": "a calculated one from the Alexandria database", "space_group": "P2_1/c", "cell": {"a": 7.221, "b": 5.989, "c": 12.967, "beta": 114.99}, "sites": [["Ca", "4e", 0.2141, 0.1073, 0.1256], ["Ca", "4e", 0.2594, 0.575, 0.3521], ["Si", "4e", 0.151, 0.0888, 0.4076], ["Si", "4e", 0.445, 0.6532, 0.1243], ["O", "4e", 0.0129, 0.6282, 0.8516], ["O", "4e", 0.0468, 0.17, 0.9051], ["O", "4e", 0.3035, 0.11, 0.3383], ["O", "4e", 0.3145, 0.0608, 0.545], ["O", "4e", 0.3884, 0.6208, 0.5495], ["O", "4e", 0.4288, 0.6663, 0.244]]}}, "notes_on_the_results": {"notes": ["Its formula gives only the ratio of its atoms. Judged by their distances, some form Si4O12 groups.", "Through its 7 O, Ca1 shares edges with 5 Ca and 2 Si, and corners with 5 Si. Through its 7 O, Ca2 shares edges with 5 Ca and 2 Si, and corners with 2 Ca and 4 Si. Through its 4 O, Si1 shares edges with 2 Ca, and corners with 5 Ca and 2 Si (Si–O–Si 134 to 136°). Through its 4 O, Si2 shares edges with 2 Ca, and corners with 4 Ca and 2 Si (Si–O–Si 134 to 136°).", "The crystal lies 30 meV per atom above another structure of this formula, a measured one (COD 9005777) in space group P-1. That structure has a formation energy of −3.277 eV per atom and 13.2 Å³ per atom, and is listed with 30 atoms in its primitive cell. On its own mesh of k-points, that structure's gap is 5.6 eV in r²SCAN.", "No moments survive from a start with parallel spins.", "The band gap is indirect, from the zone-boundary point k = (0.5, 0, 0) to Γ. The least direct gap lies at Γ. Here k is in the reciprocal axes of the conventional cell."]}, "run_times": {"relaxation_and_ground_state": ["The learned potential PET-MAD, first guess at the structure, which DFT may not use (40 atoms): 15 s on 4 vCPUs (AMD EPYC).", "r²SCAN single point, 2 runs (40 atoms): 15 s (90 k-points) and 23 s (24 k-points, spin-polarised) on 16 vCPUs.", "r²SCAN relaxation (40 atoms, 24 k-points, 5 steps): 12 s on 16 vCPUs (AMD EPYC).", "r²SCAN single point with band energies, 2 runs (40 atoms, 24 k-points): 13 s (bands at 21 k-points) and 23 s (bands at 73 k-points) on 16 vCPUs (AMD EPYC).", "Together these used 24 vCPU-minutes."]}}